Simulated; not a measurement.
{"formula": "BaGa2As", "space_group": "Cm", "property": "Bader charges", "method": {"name": "r²SCAN+rVV10, with Bader's analysis of the density", "program": "our DFT code", "known_error": "In our tests on over 100 crystals, our DFT code's and VASP's mean charges of an element differed by 0.01 e in the median, and by about 0.3 e at most, in perchlorates, where our DFT code's match a calculation with all the electrons."}, "notes": ["Sites are numbered by element in the order of the structure's list, and are given only where an element's atoms differ by 0.05 e or more.", "A Bader charge is not an oxidation state: in a salt it's usually smaller, and in an alloy it also counts how the atoms share the space.", "Our own script averages the atoms' charges, and gives any maximum of the density on a bond between two like atoms of a non-metal or metalloid to those atoms.", "Electrons between the atoms, as in an electride, count as an atom's unless the density has a maximum there."], "values": {"mean_charges_e": {"Ba": 1.25, "Ga": -0.09, "As": -1.08}, "charges_of_unlike_sites_e": {"Ga1": -0.16, "Ga2": -0.02, "Ga3": -0.35, "Ga4": 0.18, "As1": -1.15, "As2": -1.02}, "mean_basin_volumes_Å3": {"Ba": 26.9, "Ga": 21.2, "As": 31.2}}, "structure": {"cell": {"a": 11.807, "b": 4.318, "c": 8.753, "beta": 115.64}, "sites": [["Ba", "2a", 0, 0, 0], ["Ba", "2a", 0.0585, 0, 0.4934], ["Ga", "2a", 0.2569, 0, 0.8717], ["Ga", "2a", 0.3849, 0, 0.6729], ["Ga", "2a", 0.6383, 0, 0.8409], ["Ga", "2a", 0.7536, 0, 0.1869], ["As", "2a", 0.3806, 0, 0.1884], ["As", "2a", 0.7799, 0, 0.498]], "relaxed_in": "r²SCAN+rVV10", "starting_structure": "a calculated one from the Alexandria database"}, "ground_state": {"method": "r²SCAN+rVV10", "program": "our DFT code", "energy_above_hull_meV_per_atom": 98, "magnetic_order": "none"}, "run_times": {"this_property": ["Our DFT code, r²SCAN+rVV10 single point with Bader charges (8 atoms, 480 k-points): 17 s on 16 vCPUs (AMD EPYC)."]}}